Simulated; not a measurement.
{"formula": "AgIr2O6", "space_group": "P-31m", "property": "altermagnetism and spin splitting", "method": {"name": "r²SCAN", "program": "dft", "known_error": "Its classing of a given order agreed with a second analysis for all 137 antiferromagnets in our tests, so it is as sure as the calculated order and structure."}, "notes": ["These values belong to the calculated collinear order, which may well not be the real one, and another order would have others.", "The values leave out spin–orbit coupling.", "The remaining notes are on the crystal's structure and ground state.", "Without a U, r²SCAN can turn an insulating oxide or halide with moments into a metal.", "The magnetic orders were compared without spin–orbit coupling, which is strong on Ir, and can change which is lowest.", "r²SCAN can give a metal moments that are too large, or that the real one lacks, and can choose the wrong order."], "caution": "The crystal's structure or ground state is in some doubt; see the notes after the results.", "values": {"is_altermagnet": false, "largest_spin_moment_within_a_sphere_μB": 0.53}, "structure": {"cell": {"a": 5.226, "c": 4.605}, "sites": [["Ag", "1a", 0, 0, 0], ["Ir", "2d", "1/3", "2/3", 0.5], ["O", "6k", 0.3734, 0, 0.2745]], "relaxed_in": "r²SCAN", "starting_structure": "a calculated one from the Alexandria database"}, "ground_state": {"method": "r²SCAN", "program": "dft", "energy_above_hull_meV_per_atom": 54, "magnetic_order": "antiferromagnetic"}, "notes_on_the_results": {"notes": ["In the calculated order, spins are opposed in 1/3 of the Ir–Ir pairs at 3.02 Å. The real crystal's pattern can be another.", "It isn't an altermagnet, since a translation takes one spin's atoms to the other's, which makes the two spins' bands the same at every k-point. None of the orders that were searched is one.", "The remaining notes are on the crystal's structure and ground state.", "In its magnetic order, a distortion strains the crystal by up to 1.2% and shifts atoms by up to 0.01 Å, which is averaged out in the structure that is given.", "Spin–orbit coupling takes the ground state's largest spin moment from 0.53 to 0.37 μB."]}}